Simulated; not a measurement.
{"what": "One Cl atom of 25 eV hits amorphous SiO₂ with 1.4 free OH per nm², along the normal, as an ion from a plasma would", "aimed_at": "a point 0.1 Å from the highest Si atom", "series": "Other records change one of the energy, the projectile, the angle, the aim and the surface.", "method": "Born–Oppenheimer dynamics on r²SCAN forces from plane-wave PAW DFT in VASP, at a cutoff of 400 eV, with the PAW files O_GW_new, Si_GW, H_GW and Cl_h, the Γ point, Gaussian smearing of 0.08 eV and no dipole correction. Our script moved the atoms by velocity Verlet, with a varying time step. The slab was relaxed in r²SCAN, to forces of 0.12 eV/Å, and starts at rest, with no thermal or zero-point motion. The Cl arrives as a neutral atom with 25 eV far from the surface, and stands for an ion that has been neutralised on its way in. It starts spin-polarised, and the total spin is free to change. The atoms at the slab's back are on weak springs, with friction and a mass of at least 16 daltons, so that they take up the shock as a deep solid would. Atoms over 6.8 Å to the side of the first contact have a weaker friction, which takes up what would have spread sideways, unless the projectile has touched them or they're off their sites. Spin-polarised states are tried as atoms come loose. They're also tried every 70 steps while a bond is broken. From 88 fs on, up to 32 more trials come every four steps while a recoil of B, C, N, O, S, Se, Mo or W that has been torn from its bonds has no moment, or has come back with a high spin (when a lower one is tried), and up to 20 of them every ten steps while a bond is broken and there's no spin. A torn recoil counts as loose. If a trial's state is lower, and the atom or group that gains the moment is loose, that gets the difference back as motion, having been pulled back by too high a state. Otherwise the difference is lost. Whatever comes clear of the slab is taken out of the cell, and its energy is corrected for the rest of its way by calculating it and the slab apart. The run ends 60 fs after the last atom had 1 eV or was on its way out, or at a limit of time or steps. It goes on for up to 510 fs after the hardest collision while a halogen, or a projectile heavier than He, is driven in and most of the energy is potential, since it may then rebound. If a bond has changed, an atom other than H is over 2 Å from its place, or the slab has gained or lost an atom, it's then relaxed with its back held, which is a sudden quench. In the energy's account and the table of steps, what can't get away counts as it was when taken out.", "surface": "The slab was cut from a glass that the learned potential PET-MAD-S 1.6 quenched from the melt, and that r²SCAN+rVV10 relaxed to zero stress. Its lower part is held, and the cut bonds there are capped with H or OH. That potential chose which silanols to condense, and annealed the top, and r²SCAN+rVV10 then chose among several forms. This is one patch of 1.5 nm² of one glass, whose sites differ from each other and from other patches'. It has strained small rings, and hollows about 5 Å deep. Its two silanols are a vicinal pair, with no hydrogen bond. One top Si is strongly flattened, and may be unusually reactive. For this impact it was repeated sideways, to 2 times the area. The cell is Si₅₈O₁₁₆H₁₆, over 290 Å², and 10.0 Å thick. Here only 38 atoms count as its back, and the rest are free.", "known_errors": "This is one trajectory, and no yield or mean. The first collision changes smoothly with the aim and the energy, but what leaves and what damage stays can change wholly with a shift of a few tenths of an Å, as a real surface's vibrations would bring. The surface is undamaged, where one under a plasma is soon disordered. The electrons stay in their ground state, so an ion's neutralisation energy and any heating of the electrons are left out. Along the part of its path that lies no more than 1 Å outside the slab, Lindhard and Scharff's formula puts the projectile's loss to them at 0.3 eV (1% of its energy), which is only a rough guide for so slow an atom, and ignores the slab's gap, which should lessen it. The usual cells' sizes and frictions were tested with the learned potential NEP89 and a ZBL repulsion, on 780 impacts of Ar at 25 to 75 eV on 13 surfaces, against cells of about 800 to 1,500 atoms, which for the amorphous ones were wider but no deeper. The projectile's fate was the same in 97%, and the energy that it kept differed by a mean 0.4% of the impact's. Where either cell lost an atom off its top, both lost as many in about 70%. The counts of broken bonds differed by 28% of their mean. This sort of impact hasn't been checked against measurements.", "doubts": ["Some of these results are doubtful; see the notes after them."], "depths": "Depths count down from the host's top, which is the highest atom of its own elements in the slab at rest, outside any loose molecule, and are negative above that. Bonds are judged by distance.", "first_atoms_near_the_line_of_flight_in_r²SCAN": [{"atom": "O", "depth_Å": 0.0, "off_the_line_by_Å": 1.28, "bonded_to": "1 Si and 1 H", "its_shortest_bond_Å": 0.97, "Bader_charge_e": -1.51}, {"atom": "H", "depth_Å": -0.15, "off_the_line_by_Å": 1.96, "bonded_to": "1 O", "its_shortest_bond_Å": 0.97, "Bader_charge_e": 0.72}, {"atom": "Si", "depth_Å": 0.97, "off_the_line_by_Å": 0.1, "bonded_to": "4 O", "its_shortest_bond_Å": 1.62, "Bader_charge_e": 3.21}, {"atom": "O", "depth_Å": 0.55, "off_the_line_by_Å": 1.53, "bonded_to": "2 Si", "its_shortest_bond_Å": 1.66, "Bader_charge_e": -1.6}], "outcome_in_r²SCAN": "The Cl is reflected, but lacks 0.65 eV along the normal to get away, and so would fall back and probably bond, which wasn't followed. Nothing else leaves within 253 fs. Once relaxed, atoms of the slab that have moved by over 1 Å: 1 O and 2 H (the deepest began 0.5 Å beneath the host's top). The furthest move is 5.62 Å. Bonds between its remaining atoms that are broken: 1 Si–O. New ones: 1 Si–O (1.69 Å).", "the_trajectory_in_r²SCAN": {"fs": 253, "steps": 201, "the_projectile's_greatest_depth_Å": -0.33, "its_closest_approaches_Å": {"H": 2.12, "O": 1.68, "Si": 1.51}, "what_came_clear": [{"what": "Cl", "through": "the top", "clear_after_fs": 85, "lacks_along_the_normal_to_get_away_eV": 0.65, "kinetic_energy_sideways_eV": 0.13, "cost_of_the_rest_of_its_way_when_taken_out_eV": 1.16}], "greatest_kinetic_energy_of_one_of_the_slab's_atoms_eV": {"O": {"in_the_trajectory": 4.73, "from_a_head-on_collision_of_two_free_atoms": 21.43}, "Si": {"in_the_trajectory": 6.76, "from_a_head-on_collision_of_two_free_atoms": 24.66}, "H": {"in_the_trajectory": 0.48, "from_a_head-on_collision_of_two_free_atoms": 2.69}}, "where_the_energy_is_at_the_end_eV": {"the_motion_of_all_that_left": 0.64, "the_motion_of_all_that_stayed": 8.3, "potential_energy": 11.81, "taken_up_by_friction": 4.63, "lost_by_the_total's_error": -0.38}, "some_steps": {"columns": ["fs", "the projectile's depth, Å", "its kinetic energy, eV", "its nearest atom, Å", "the slab's kinetic energy, eV", "the potential energy, eV"], "rows": [[0.8, -3.06, 25.09, "O 3.32", 0.0, -0.1], [6.2, -2.43, 25.23, "O 2.75", 0.01, -0.2], [11.5, -1.8, 24.95, "O 2.21", 0.02, 0.09], [17.1, -1.18, 21.68, "O 1.78", 0.33, 3.06], [24.7, -0.48, 6.99, "Si 1.53", 5.71, 12.4], [26.1, -0.41, 3.76, "Si 1.51", 8.15, 13.21], [54.3, -0.74, 0.95, "O 2.65", 12.04, 12.03], [82.6, -1.3, 0.68, "O 3.86", 9.9, 14.41], [123.3, null, null, null, 9.52, 14.23], [245.6, null, null, null, 8.76, 11.59]]}}, "the_hardest_collision": {"about": "The step with the greatest force on the projectile, before anything had left. Its potential energy counts from the slab at rest and the projectile far away, and is a single point in each method on r²SCAN's structures.", "fs": 26.1, "depth_Å": -0.41, "nearest_atom": "Si", "distance_Å": 1.51, "r²SCAN_force_eV_per_Å": 45.7, "the_projectile's_kinetic_energy_eV": 3.76, "potential_energy_eV": {"r²SCAN": 13.21, "r²SCAN+rVV10": 13.1, "PBEsol": 12.45, "RPBE": 13.71}, "the_methods'_spread": "1.26 eV, which is 5% of the impact's energy"}, "afterwards": {"about": "The slab was relaxed in r²SCAN to forces of 0.07 eV/Å, which can leave a few tenths of an eV of strain. The lasting energy is that of this slab, and of each atom or group that was taken out, relaxed and at rest, over the untouched slab's and the free projectile's. The other methods' are single points on r²SCAN's structures.", "lasting_energy_eV (negative is downhill)": {"r²SCAN+rVV10": 4.11, "PBEsol": 4.03, "RPBE": 4.24}, "methods_on_its_sign": "they agree", "starting_places_with_no_like_atom_within_1_Å": "1 O and 2 H", "the_furthest_moves_of_over_1_Å": ["O from 0.62 -1.12 0.00 to 3.58 -5.38 -2.16", "H from 0.15 -1.95 0.15 to 3.46 -4.42 -2.07", "H from -4.22 1.28 -0.50 to -5.05 0.92 -1.12"]}, "starting_structure": {"about": "36 atoms at and beneath the first contact, relaxed in r²SCAN. All places are in Cartesian Å, with x and y from the aim, and z from the host's top. The line of flight crosses x = y = 0 at z = -0.97.", "cell": [[11.864, 12.041, 0.0], [-12.232, 12.041, 0.0], [0.0, 0.0, 24.0]], "r²SCAN_gap_on_these_k-points_eV": 5.86, "atoms": ["H 0.15 -1.95 0.15", "O 0.62 -1.12 0.00", "O -4.28 0.32 -0.36", "H -4.22 1.28 -0.50", "O 0.68 1.37 -0.55", "O -3.68 -2.16 -0.64", "O -2.69 -4.56 -0.69", "O -1.71 -0.21 -0.81", "Si -0.09 -0.03 -0.97", "O 3.04 3.17 -1.00", "Si -3.26 -0.65 -1.16", "Si -3.99 -3.67 -1.21", "Si 1.74 2.24 -1.49", "O -1.26 5.05 -1.60", "Si 4.15 4.06 -1.87", "O 0.74 3.30 -2.20", "O 2.42 1.05 -2.39", "O 0.22 -0.27 -2.58", "O -1.36 -4.80 -2.70", "Si -0.22 4.47 -2.77", "O -3.43 -0.49 -2.79", "O -4.22 -3.36 -2.79", "Si 1.68 -0.12 -3.28", "O 2.29 -1.66 -3.39", "O 2.58 -4.38 -3.60", "Si -3.84 0.62 -3.90", "O -1.13 3.86 -3.97", "O -2.63 1.71 -3.98", "Si -1.08 -4.12 -4.14", "O 0.27 -3.23 -4.16", "Si 1.88 -3.02 -4.22", "O 4.42 0.78 -4.38", "Si -2.53 3.24 -4.48", "O -2.35 -3.16 -4.55", "O 1.80 0.52 -4.79", "Si 3.24 0.75 -5.52"]}, "notes_on_the_results": {"doubts": ["The Cl that was too slow to get away was taken out all the same, so the slab afterwards lacks it."]}, "run_times": ["r²SCAN relaxation in VASP, 2 runs (190 atoms): 3,736 to 6,048 s each on 32 vCPUs (Intel Xeon).", "single points of a free atom or molecule in VASP, in several spin states (r²SCAN) (1 atoms): 28 s on 16 vCPUs (AMD EPYC).", "a leg of a r²SCAN trajectory in VASP, 11 runs (191 atoms): 3,462 to 22,756 s each on 32 vCPUs (AMD EPYC, Intel Xeon).", "r²SCAN relaxation in VASP, after an impact, 2 runs (190 atoms): 2,840 to 7,077 s each on 32 vCPUs (AMD EPYC).", "single points in VASP (r²SCAN, r²SCAN+rVV10, PBEsol, RPBE), 3 runs (190 to 191 atoms): 550 to 1,832 s each on 32 vCPUs (AMD EPYC, Intel Xeon).", "single points of a free atom or molecule in VASP, in several spin states (r²SCAN, r²SCAN+rVV10, PBEsol, RPBE) (1 atoms): 68 s on 16 vCPUs (AMD EPYC).", "r²SCAN single point in VASP, with Bader's charges by critic2 (190 atoms): 335 s on 32 vCPUs (AMD EPYC)."]}